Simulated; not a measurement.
{"formula": "VCo6Zn5", "space_group": "Cmmm", "property": "plasma frequency and Fermi velocity", "method": {"name": "r²SCAN", "program": "The DFT code and BoltzTraP2 26.3.1", "known_error": "In our tests on 28 metals, its plasma frequencies missed the measured ones by 13% in the median and were mostly too high, most of all in the magnets Fe and FeSn, at 1.7 and 2.6 times the measured."}, "notes": ["BoltzTraP2 interpolated the bands from 343 irreducible k-points. The sums over the Fermi surface are at 300 K, without spin–orbit coupling. The plasma frequency is Drude's, unscreened. All electrons are taken to have one mean free path λ, which isn't calculated. Correlations that make electrons heavier are left out.", "These are the figures of the magnetic order that is given, and can change much with that order.", "The remaining notes are on the crystal's structure and ground state.", "r²SCAN puts the magnetic metals Cr, Fe and Co too low in energy beside many of their compounds, so one that has been made can seem unstable, most of all where that element is among its competing phases.", "r²SCAN can give a metal moments that are too large, or that the real one lacks, and can choose the wrong order."], "values": {"plasma_frequency_eV": 2.84, "rms_fermi_velocity_1e5_m_per_s": 2.81, "resistivity_times_mean_free_path_1e-16_ohm_m2": 18.0, "lowest_plasma_frequency_eV": 1.89, "highest_plasma_frequency_eV": 3.53, "resistivity_times_mean_free_path_along_best_axis_1e-16_ohm_m2": 12.1, "resistivity_times_mean_free_path_along_worst_axis_1e-16_ohm_m2": 35.2}, "structure": {"cell": {"a": 4.061, "b": 12.199, "c": 5.688}, "sites": [["V", "2a", 0, 0, 0], ["Co", "4l", 0, 0.5, 0.2418], ["Co", "8n", 0, 0.1639, 0.248], ["Zn", "2d", 0, 0, 0.5], ["Zn", "4i", 0, 0.333, 0], ["Zn", "4j", 0, 0.3349, 0.5]], "relaxed_in": "r²SCAN", "starting_structure": "a calculated one from the Alexandria database"}, "ground_state": {"method": "r²SCAN", "program": "dft", "energy_above_hull_meV_per_atom": 100, "magnetic_order": "antiferromagnetic"}, "notes_on_the_results": {"notes": ["The plasma frequency is 3.53 eV along a, 2.86 along c and 1.89 along b, with a root mean square of 2.84. On their own k-mesh, these sums have 0.46 states per eV and atom at the Fermi level.", "The resistivity times λ is 12.1 × 10⁻¹⁶ Ω m² along a, 18.0 along c and 35.2 along b, with a harmonic mean of 18.0."]}, "run_times": {"this_property": ["r²SCAN single point with band energies, 8 runs (24 atoms, 324 k-points, spin-polarised): from 60 s (bands at 160 k-points) to 4.6 min (bands at 150 k-points) on 16 vCPUs, summing to 14 min.", "BoltzTraP2, band interpolation and Boltzmann transport, 3 runs (24 atoms, 26 bands): from 6 s (60 irreducible k-points) to 6 s (343 irreducible k-points) on 4 vCPUs (AMD EPYC), summing to 18 s.", "Together these used 3.7 vCPU-hours."]}}